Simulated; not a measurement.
{"formula": "Ti5VGa6", "space_group": "Immm", "property": "magnetic ground state among collinear orders", "method": {"name": "r²SCAN", "program": "dft", "known_error": "On metals of V to Ni other than oxides and halides in our tests, it told rightly whether a magnet has a net moment or is an antiferromagnet in 82 of 96, made strong magnets' net moments 14% too large on average, and gave moments to 13 of 22 that have no magnetic order. Its competing phases and elements may have used any of our builds. Put on one zero, their energies agreed within 0.13 meV per atom in nine of ten, but about one magnetic run in fifty ended in another state."}, "notes": ["The moments are spins alone, and a site's is that within a sphere whose radius is about 0.4 of its atom's shortest bond.", "A label such as Ti1 counts that element's sites, in the structure's order.", "Plain r²SCAN's moments in the antiferromagnetic metals that we tested were about right where the measured ones are large, but 1 to 2 μB too high where those are about 2 μB or less. Plain r²SCAN also gives moments, small or large, to many metals that have no magnetic order."], "caution": "Some of these results are doubtful; see the notes after them.", "structure": {"cell": {"a": 3.93, "b": 7.917, "c": 11.738}, "sites": [["Ti", "2a", 0, 0, 0], ["Ti", "4i", 0, 0, 0.3372], ["Ti", "4j", 0.5, 0, 0.1668], ["V", "2d", 0.5, 0, 0.5], ["Ga", "4h", 0, 0.2484, 0.5], ["Ga", "8l", 0, 0.2506, 0.1657]], "relaxed_in": "r²SCAN", "starting_structure": "a calculated one from the Alexandria database"}, "values": {"magnetic_order": "antiferromagnetic", "kind_of_order_is_decided_in_this_method": true, "net_moment_μB_per_formula_unit": 0.0, "site_moments_μB": {"Ti1": [0.57, -0.57], "Ti2": [0.4, -0.4], "Ti3": [0.21, -0.21], "V": [1.05, -1.05]}, "list_of_orders": [{"order": "the ground state's order (spins opposed in all of the Ti2–V pairs at 2.74 Å, none of the Ti1–Ti1 pairs at 3.92 Å, none of the V–V pairs at 3.92 Å and all of the Ti1–Ti2 pairs at 3.97 Å)", "energy_meV_per_magnetic_atom": -7.9}, {"order": "parallel spins", "energy_meV_per_magnetic_atom": 0}, {"order": "spins opposed in all of the Ti1–Ti1 pairs at 3.92 Å and all of the V–V pairs at 3.92 Å (0.2 μB on only 1/3 of the Ti and 0.6 μB on V)", "energy_meV_per_magnetic_atom": 5.7}]}, "ground_state": {"method": "r²SCAN", "program": "dft", "energy_above_hull_meV_per_atom": 7}, "notes_on_the_results": {"notes": ["By their coarse meshes of k-points, the list's energies can be several meV off.", "Spins are parallel out to 3.93 Å, and opposed in all of the Ti1–V pairs at 3.96 Å and in all at 5.58 Å. That leaves out the Ti atoms with smaller moments. The spins form alternating (010) layers, 4.0 Å apart.", "This is the lowest state found from 18 collinear starts. The list's distances and energies, per magnetic atom, are from rougher runs with fewer k-points, on the structure relaxed from parallel spins. With the two compared states relaxed and with the full k-points, this state lies 11.7 meV per magnetic atom below parallel spins. The list leaves out further states, from +13.1 up. The atoms that count as magnetic here are 1/5 of the Ti and all of the V."]}}